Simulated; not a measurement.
{"formula": "Sn(SO3)2", "space_group": "P2_1/c", "property": "point defect", "of": {"defect": "N on O's site", "site": ["O", "4e", 0.3693, 0.6511, 0.581]}, "method": {"name": "r²SCAN supercell at one k-point, searched from several starting structures in PBEsol, corrected for its size, and set against HSE06's band edges", "program": "VASP 6.6.1, with our DFT code for the band edges and the permittivity, and pydefect 0.10.1 for the correction", "known_error": "Twenty-four acceptors' levels were 0.26 eV from measured ones on average, and mostly too deep, and localised holes were up to 0.8 eV too deep; formation energies were 0.5 eV off for Schottky and Frenkel pairs, nearly all in halides, and a like calculation of neutral oxygen vacancies was 0.8 eV off."}, "notes": ["The remaining notes are on the crystal's structure and ground state.", "The gap in r²SCAN is typically 20 to 30% too narrow, by our tests."], "caution": "Some of these results are doubtful; see the notes after them.", "structure": {"cell": {"a": 4.734, "b": 8.421, "c": 7.083, "beta": 114}, "sites": [["Sn", "2a", 0, 0, 0], ["S", "4e", 0.3432, 0.1589, 0.7092], ["O", "4e", 0.0859, 0.0769, 0.7522], ["O", "4e", 0.2746, 0.1619, 0.2107], ["O", "4e", 0.3693, 0.6511, 0.581]], "relaxed_in": "r²SCAN", "starting_structure": "a guess, made by putting other elements into another crystal's structure, and relaxing or resizing it with learned potentials"}, "values": {"host_band_gap_eV": 4.38, "stable_charges": [1, 0, -1], "transition_levels": [{"charges": "+1/0", "above_valence_band_eV": null, "below_conduction_band_eV": null}, {"charges": "0/-1", "above_valence_band_eV": 2.52, "below_conduction_band_eV": 1.85, "kind": "hole localised at the defect"}], "formation_energy_with_fermi_level_at_valence_band_top_eV": {"+1": 2.0, "0": 2.9, "-1": 5.42}, "formation_energy_with_fermi_level_in_mid_gap_eV": 2.9, "growth_for_these_energies": {"favours_the_defect": "most", "chemical_potentials_from_elements_at_0_K_eV": {"N": -1.03, "O": -1.72}, "in_equilibrium_with": ["the phases into which the crystal would decompose, in its place", "N₂ gas at 1000 K and 1 bar", "elemental S", "solid SnO₂ from the Materials Project", "solid Sn(SO₄)₂ from the Materials Project"]}, "unpaired_electrons": {"+1": 0, "0": 1, "-1": 0}, "capture_of_a_carrier": {"charge_before": 0, "captures": "electron", "zero_phonon_line_eV": 1.85, "relaxation_energy_eV": 1.22, "mean_phonon_energy_meV": 85, "huang_rhys_factor": 14.3, "classical_barrier_to_nonradiative_capture_eV": 0.08, "emission_peak_if_radiative_eV": null, "emission_width_at_300_K_eV": null}}, "ground_state": {"method": "r²SCAN", "program": "our DFT code", "energy_above_hull_meV_per_atom": 53, "magnetic_order": "none"}, "notes_on_the_results": {"notes": ["Charges from +1 to −1 were calculated, in a supercell of 72 atoms whose images lie 10.0 Å apart. There, at one mean-value k-point, away from Γ, VASP relaxed eleven defect structures with PBEsol, and then, with r²SCAN, the best at each charge that the defect held. A relaxation stops, often at its first step in the second functional, once it is predicted to gain under 4 meV more in the first or 8 meV in the second, and that gain is counted. One that runs out of steps may have up to 50 meV left. The size correction (after Kumagai and Oba) uses a static permittivity of 5.1 to 9.1 by axis. Of three sites it is on the one that is lowest at a charge of −1, by 0.09 and 0.11 eV in PBEsol. Its other charges were started only there, and on another site its levels may differ.", "Aligned by the mean electrostatic potential, HSE06's valence-band top lies 0.66 eV below r²SCAN's, and its conduction-band bottom 0.24 eV above r²SCAN's, whose gap is 3.48 eV with the supercell's settings. These values leave out spin–orbit coupling, which hardly changes the ground state's gap. Unless it is said below, a deep level stays put while those edges move, so its depth changes by that edge's shift.", "The level (+1/0) isn't settled, since if the localised hole comes out too deep, it comes out too near the valence band. The crossing (+1/−1) doesn't depend on that, and lies 1.71 eV above the valence-band top. At the level (0/−1) the hole is localised on and around one S (one with 1 N and 2 O neighbours). Its energy is taken from the orbital that it empties, in the distorted cell with that orbital filled, since r²SCAN would spread it out, and moves with the valence-band top from r²SCAN to HSE06.", "At a charge of −1, it has 1 S at 1.53 Å and 1 Sn at 2.00 Å, where O had 1 S at 1.56 Å and 1 Sn at 2.05 Å. At a charge of +1, it has 1 S at 1.43 Å and 1 Sn at 2.10 Å, where O had 1 S at 1.56 Å and 1 Sn at 2.05 Å, and lies 0.5 Å off the site. At a charge of 0 the defect has the localised hole. 30% of its orbital is on one S, with 30% on one N and 25% in all on two O nearby. The S's bond to N, of 1.53 Å, shortens by 0.05 Å, and its 2 bonds to O, of 1.60 Å, shorten by 0.07 Å. At one N, the angle between its two bonds opens from 121° to 132°.", "These energies put the crystal 53 meV per atom above its competing phases of other formulas, so it is taken as level with them, which narrows the chemical potentials' range or fixes them.", "At a charge of 0 the defect can capture an electron from the conduction-band bottom, which frees 1.85 eV. The atoms then move, by 3.2 amu^½ Å in mass-weighted distance, and give 1.22 eV to phonons, so the emission peaks at 0.63 eV. Of that relaxation, 0.36 eV is the correction for the cell's size, mostly for the ions' polarisation beyond it. The motion and its forces are only those within the cell. By the forces that set off that motion, the phonons' mean energy is 85 meV, and so the Huang–Rhys factor is 14. That makes the band 0.76 eV wide at half its height in the cold, and 0.79 eV at 300 K. The two states' parabolas cross 0.08 eV up, which is the classical barrier to capture without light. Any error in HSE06's gap passes into these energies. Stiff modes rule the phonons' mean energy, so the Huang–Rhys factor is a lower bound. By these energies so much of what the capture frees goes to phonons that it would hardly give light, so its peak and width are only for information. The electron is taken from its band's edge, though by this method it first traps itself in this crystal, by 0.78 eV, which would lower the zero-phonon line by as much. In our tests in GaN, this method's emission peaks were 0.15 to 0.9 eV too low.", "By this method a hole also traps itself in the perfect crystal, by 1.05 eV, so no more than the rest of its depth binds it to the defect.", "These numbers aren't settled, and are only for information. Counted from the valence-band top, the runs put the level (+1/0) at 0.90 eV.", "N₂ and O₂ are taken as no richer than at 1000 K and 1 bar, and all else is at 0 K. No growth is in equilibrium with so unstable a crystal. Its own atoms' chemical potentials are on average 0.05 eV higher than those that are used, and one element's may be many times that, which would shift the formation energies, but not the levels.", "Only the nearest neighbours are listed, so longer bonds may be left out. HSE06 often makes so wide a gap too narrow, by a few tenths of an eV or, in the widest, by over 2 eV, so levels may lie further from one edge or both than is given, and one just inside the true gap may be missed. The edges' error also passes into the formation energies of charged states, and of those with a shallow or localised carrier."]}, "run_times": {"this_property": ["Our DFT code, r²SCAN single point (18 atoms, 40 k-points): 17 s on 4 vCPUs (Intel Xeon).", "Our DFT code, HSE06 single point with band energies (18 atoms, 24 k-points, bands at 2 k-points): 40 s on 16 vCPUs (AMD EPYC).", "Our DFT code, r²SCAN single point with band energies (18 atoms, 72 k-points, bands at 4 k-points): 32 s on 4 vCPUs (Intel Xeon).", "Our DFT code, r²SCAN DFPT Γ-point phonons, permittivity and Born charges with their ground state (18 atoms, 40 k-points, further k-points of its own for the field's response): 29 s on 16 vCPUs (AMD EPYC).", "pydefect, finite-size charge corrections, 15 runs: 2 to 4 s each on 4 vCPUs (AMD EPYC), summing to 45 s.", "Its runs, timed or not, include those on the perfect crystal, and any on an element, but not those behind its hull of competing phases."]}}